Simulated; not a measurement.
{"formula": "LaScW2C3", "space_group": "Cm", "property": "relaxed structure and formation energy", "method": {"name": "r²SCAN", "program": "dft", "known_error": "On alloys and other crystals with few anions or none in our tests, it missed measured formation enthalpies by 0.05 eV per atom and volumes by 1.5% on average. Its competing phases and elements may have used any of our builds. Put on one zero, their energies agreed within 0.13 meV per atom in nine of ten, but about one magnetic run in fifty ended in another state."}, "notes": ["A learned potential took the relaxation's first steps, and DFT finished it. No distortion of lower symmetry was looked for, except any that an order of spins or orbitals brings, so the crystal may be unstable against one.", "The values with spin–orbit coupling rest on a further run, with no atom moved. All the others leave it out.", "The hull is built from a list of measured and predicted phases of these elements, in the same method. Most of those were relaxed by a learned potential and then loosely by DFT, which in a few left the potential's cell as it was.", "In our tests the cohesive energies of 22 transition metals missed by 0.4 eV per atom on average, and a compound carries its elements' errors in proportion.", "The states at the Fermi level are averaged over about 0.1 eV.", "A label such as W1 counts that element's sites, in the structure's order.", "Our list of phases has no other structure of this formula, so none was compared."], "structure": {"cell": {"a": 11.918, "b": 3.333, "c": 5.773, "beta": 113.93}, "sites": [["La", "2a", 0, 0, 0], ["Sc", "2a", 0.2181, 0, 0.6448], ["W", "2a", 0.4383, 0, 0.4747], ["W", "2a", 0.7563, 0, 0.1167], ["C", "2a", 0.3466, 0, 0.0685], ["C", "2a", 0.6051, 0, 0.7715], ["C", "2a", 0.8428, 0, 0.5286]], "relaxed_in": "r²SCAN", "before_relaxation": {"source": "a calculated one from the Open Quantum Materials Database", "space_group": "Cm", "cell": {"a": 11.921, "b": 3.332, "c": 5.766, "beta": 113.49}, "sites": [["La", "2a", 0, 0, 0], ["Sc", "2a", 0.2196, 0, 0.6455], ["W", "2a", 0.4394, 0, 0.4761], ["W", "2a", 0.7562, 0, 0.1191], ["C", "2a", 0.3478, 0, 0.0689], ["C", "2a", 0.6057, 0, 0.7736], ["C", "2a", 0.8434, 0, 0.5331]]}}, "values": {"formation_energy_eV_per_atom": -0.278, "energy_above_hull_meV_per_atom": 106, "cohesive_energy_eV_per_atom": 6.95, "band_gap_eV": 0.0, "states_at_fermi_level_per_eV_per_atom": 0.2, "unenhanced_sommerfeld_coefficient_mJ_per_K2_per_mol_of_atoms": 0.48, "density_g_per_cm3": 9.31, "volume_Å3_per_atom": 14.97, "magnetic_order": "none", "formation_energy_with_spin_orbit_eV_per_atom": -0.269, "band_gap_with_spin_orbit_eV": 0.0, "states_at_fermi_level_with_spin_orbit_per_eV_per_atom": 0.22, "dimensions_of_bonding": 3, "is_polar": true, "nearest_neighbours_Å": {"W–C": 2.03, "Sc–C": 2.3, "La–C": 2.6}, "neighbours": {"La": "5 C (1 at 2.60, 2 at 2.62 and 2 at 2.72 Å), 7 W at 3.24 to 3.53 Å, 2 La at 3.33 Å and 3 Sc (2 at 3.56 and 1 at 3.57 Å)", "Sc": "5 C (1 at 2.30, 2 at 2.43 and 2 at 2.50 Å), 5 W (2 at 3.07, 1 at 3.15 and 2 at 3.49 Å), 2 Sc at 3.33 Å and 3 La (2 at 3.56 and 1 at 3.57 Å)", "W1": "4 C (1 at 2.03, 2 at 2.11 and 1 at 2.15 Å), 4 W (2 at 2.85 and 2 at 3.33 Å), 3 Sc (1 at 3.15 and 2 at 3.49 Å) and 4 La (2 at 3.27 and 2 at 3.53 Å)", "W2": "4 C (2 at 2.06, 1 at 2.07 and 1 at 2.17 Å), 4 W (2 at 2.85 and 2 at 3.33 Å), 2 Sc at 3.07 Å and 3 La (1 at 3.24 and 2 at 3.30 Å)", "C1": "3 W (2 at 2.06 and 1 at 2.15 Å), 1 Sc at 2.30 Å and 2 La at 2.62 Å", "C2": "2 W at 2.03 and 2.07 Å (169° apart), 2 Sc at 2.43 Å and 2 La at 2.72 Å", "C3": "3 W (2 at 2.11 and 1 at 2.17 Å), 2 Sc at 2.50 Å and 1 La at 2.60 Å"}, "lowest_mixture_of_other_formulas": [{"formula": "La2W2C3", "space_group": "P2_1/c", "share_of_atoms": 0.5, "formation_energy_eV_per_atom": -0.262, "structure_is_by_analogy": true}, {"formula": "Sc2W2C3", "space_group": "C2/m", "share_of_atoms": 0.5, "formation_energy_eV_per_atom": -0.507, "structure_is_from": "OQMD"}], "energy_above_that_mixture_meV_per_atom": 106}, "notes_on_the_results": {"notes": ["Through its 5 C, La shares edges with 2 La, 3 Sc and 3 W, and corners with 2 Sc and 7 W. Through its 5 C, Sc shares edges with 3 La, 2 Sc and 3 W, and corners with 2 La and 7 W. Through its 4 C, W1 shares edges with 2 La, 1 Sc and 2 W, and corners with 2 La, 5 Sc and 3 W (W–C–W 104 to 169°). Through its 4 C, W2 shares edges with 1 La, 2 Sc and 2 W, and corners with 5 La, 2 Sc and 3 W (W–C–W 108 to 169°).", "The formation energy is relative to double hcp La, hcp Sc (ferromagnetic in r²SCAN, unlike the real metal; the moments lower that metal by about 40 meV per Sc atom), bcc W and graphite.", "No lower state came from starting with parallel spins.", "Its electrons could fill whole bands, but these overlap the next by at least 0.87 eV."]}, "run_times": {"relaxation_and_ground_state": ["The learned potential PET-MAD, first guess at the structure, which DFT may not use (7 atoms): 14 s on 4 vCPUs (AMD EPYC).", "r²SCAN single point, 4 runs (7 atoms): from 14 s (324 k-points, light settings) to 30 s (324 k-points, spin-polarised, light settings) on 4 vCPUs (Intel Xeon), summing to 96 s.", "r²SCAN single point (7 atoms, 972 k-points): 30 s on 16 vCPUs (Intel Xeon).", "r²SCAN relaxation (7 atoms, 384 k-points, 6 steps): 12 s on 16 vCPUs (AMD EPYC).", "r²SCAN single point with band energies (7 atoms, 432 k-points, bands at 551 k-points): 16 s on 16 vCPUs (Intel Xeon).", "r²SCAN single point with density of states (7 atoms, 225 k-points, 1,800-point k-mesh for the density of states): 28 s on 16 vCPUs (Intel Xeon).", "r²SCAN+SOC single point with density of states (7 atoms, 225 k-points, 1,800-point k-mesh for the density of states): 73 s on 16 vCPUs (Intel Xeon).", "Together these used 50 vCPU-minutes."]}}